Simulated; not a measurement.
{"formula": "C6H6N4O3Pb", "space_group": "P-1", "property": "spin–orbit splittings at the band edges", "method": {"name": "r²SCAN with spin–orbit coupling", "program": "dft", "known_error": "In our tests on 11 semiconductors with no atom heavier than tellurium, r²SCAN's split-off energies were typically 5% under the measured ones (in Carrier and Wei, arXiv:cond-mat/0403409), while its gaps are usually too narrow, and its spin splittings have had only one test against measurement (Sakano et al., arXiv:1205.3005)."}, "notes": ["The bands, and so the gap, were made self-consistent with spin–orbit coupling, with no atom moved.", "The crystal has an inversion, which with time reversal keeps every level twofold, so no band's spins are split.", "Coordinates of k are in the reciprocal axes of the conventional cell.", "The remaining notes are on the crystal's structure and ground state.", "r²SCAN makes azides too stable beside N₂. So an azide can seem stable though the real one would release energy by giving off N₂.", "The gap in r²SCAN+rVV10 is typically 20 to 30% too narrow, by our tests."], "structure": {"cell": {"a": 6.864, "b": 7.92, "c": 8.559, "alpha": 87.19, "beta": 70.17, "gamma": 69.75}, "sites": [["Pb", "2i", 0.0627, 0.4114, 0.2236], ["C", "2i", 0.1636, 0.9075, 0.6363], ["C", "2i", 0.1626, 0.2216, 0.6051], ["C", "2i", 0.2291, 0.0339, 0.5339], ["C", "2i", 0.3257, 0.6893, 0.4183], ["C", "2i", 0.3478, 0.9822, 0.3655], ["C", "2i", 0.3972, 0.807, 0.3069], ["O", "2i", 0.0701, 0.2532, 0.7622], ["O", "2i", 0.1926, 0.343, 0.51], ["O", "2i", 0.2069, 0.1053, 0.017], ["N", "2i", 0.2088, 0.7389, 0.58], ["N", "2i", 0.21, 0.5351, 0.9174], ["N", "2i", 0.3157, 0.6284, 0.9093], ["N", "2i", 0.4226, 0.7165, 0.9025], ["H", "2i", 0.0662, 0.9442, 0.7672], ["H", "2i", 0.1612, 0.1453, 0.9207], ["H", "2i", 0.2842, 0.9754, -0.0049], ["H", "2i", 0.3615, 0.5504, 0.379], ["H", "2i", 0.4036, 0.0774, 0.283], ["H", "2i", 0.4917, 0.7609, 0.1775]], "relaxed_in": "r²SCAN+rVV10", "starting_structure": "a measured one from the Crystallography Open Database"}, "values": {"r²SCAN_gap_without_the_coupling_eV": 2.75, "r²SCAN_gap_with_the_coupling_eV": 2.73, "valence_top_at": "near k = (0.04, −0.33, 0.17)", "conduction_bottom_at": "zone-boundary point k = (0.5, 0.5, 0.5)", "valence_spin_splitting_meV": 0, "valence_spin_splitting_coefficient_α_eV_Å": 0, "conduction_spin_splitting_meV": 0, "conduction_spin_splitting_coefficient_α_eV_Å": 0}, "ground_state": {"method": "r²SCAN+rVV10", "program": "dft", "energy_above_hull_meV_per_atom": 235, "magnetic_order": "none"}, "notes_on_the_results": {"notes": ["Without the coupling, neither edge is a threefold level that lies clear of the other bands, so no split-off energy is given."]}, "run_times": {"this_property": ["r²SCAN single point, 2 runs (40 atoms): 8 s (36 k-points) and 19 s (120 k-points) on 16 vCPUs (AMD EPYC).", "r²SCAN single point with band energies, 3 runs (40 atoms, 36 k-points): from 12 s (bands at 30 k-points) to 21 s (bands at 67 k-points) on 16 vCPUs (AMD EPYC), summing to 54 s.", "r²SCAN+SOC single point with band energies (40 atoms, 36 k-points, with a search for the band edges over many further k-points): 23 s on 16 vCPUs (AMD EPYC).", "Together these used 28 vCPU-minutes."]}}